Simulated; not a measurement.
{"formula": "FePO4", "space_group": "P6_422", "property": "effective masses", "method": {"name": "r²SCAN+U without spin–orbit coupling or phonons, as the bare bands' conductivity masses, averaged over each edge's carriers at 300 K", "program": "The DFT code and BoltzTraP2 26.3.1"}, "notes": ["A carrier's mass is the harmonic mean over directions.", "The distance to the next band is the least at one k-point, among the states within 0.1 eV of the edge.", "The moments are held in their order, which a real crystal may have lost at 300 K. Another order, even of nearly the same energy, can halve or double a heavy mass.", "Values are capped at 50 mₑ. A heavier mass is only rough, and the interpolation's noise can make it far too light.", "These masses can depend strongly on the U, and with the same U two codes differed by a quarter in one of our tests. Real carriers in such a crystal may hop as small polarons, which are left out.", "The remaining notes are on the crystal's structure and ground state.", "A real form can lie above another if it is made at high pressure or temperature. DFT can also misrank two forms, as r²SCAN puts rutile above anatase, and hcp Co above bcc.", "In our tests on oxides, the gap in r²SCAN with a U missed measured ones by 0.5 eV on average, and was about as often too wide as too narrow.", "r²SCAN+U can choose the wrong magnetic order, or give one to a crystal that really has none."], "caution": "Some of these results are doubtful; see the notes after them.", "structure": {"cell": {"a": 5.327, "c": 11.759}, "sites": [["Fe", "3c", 0.5, 0, 0], ["P", "3d", 0.5, 0, 0.5], ["O", "12k", 0.1867, 0.4225, 0.7589]], "relaxed_in": "r²SCAN+U (U = 2.5 eV on Fe)", "starting_structure": "a calculated one from the Materials Project"}, "values": {"electron_mass_mₑ": 17, "electron_masses_by_direction_mₑ": {"in the ab plane": 12, "along c": "over 50"}, "electron_density_of_states_mass_mₑ": 17, "effective_density_of_conduction_states_at_300_K_per_cm3": 1.8e+21, "distance_to_the_next_conduction_band_of_its_spin_eV": 0.0, "hole_mass_mₑ": 2.8, "hole_masses_by_direction_mₑ": {"in the ab plane": 2.6, "along c": 3.3}, "hole_density_of_states_mass_mₑ": 2.1, "effective_density_of_valence_states_at_300_K_per_cm3": 7.9e+19, "distance_to_the_next_valence_band_of_its_spin_eV": 0.0}, "ground_state": {"method": "r²SCAN+U", "program": "dft", "energy_above_hull_meV_per_atom": 39, "magnetic_order": "antiferromagnetic"}, "notes_on_the_results": {"notes": ["Electrons: 11.7 mₑ in the ab plane and 9700 along c, with a harmonic mean of 17.5. Their density-of-states mass, with all bands and valleys, is 17.1 mₑ. At the edge's own wavevector, the next band of its spin lies 0.08 eV higher. Among the states within 0.1 eV of the edge, that vertical distance falls to zero.", "The magnetic cell is twice as large as the crystal's primitive cell. That folds the bands, so the next band can be the same one, brought from another wavevector.", "The remaining notes are on the crystal's structure and ground state.", "The crystal lies 39 meV per atom above another structure of this formula, one from the Materials Project in space group P-1.", "Another structure of this formula, a measured one (COD 1518115) in space group P3_121, lies 23 meV per atom below the crystal."], "on_the_method": {"known_error": "We have no test on magnets or on bands as narrow as its electrons', whose masses depend strongly on the functional and the U, and whose real carriers often hop as small polarons."}}, "run_times": {"this_property": ["r²SCAN+U single point with band energies, 7 runs (36 atoms, 98 k-points, spin-polarised): from 27 s (bands at 3 k-points) to 6.4 min (bands at 320 k-points) on 16 vCPUs (AMD EPYC), summing to 17 min.", "BoltzTraP2, band interpolation and Boltzmann transport (36 atoms, 36 bands, 72 irreducible k-points): 28 s on 4 vCPUs (AMD EPYC).", "Together these used 4.5 vCPU-hours."]}}